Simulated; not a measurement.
{"formula": "C8H10FeN4O6S2", "space_group": "P-1", "property": "effective masses", "method": {"name": "r²SCAN+rVV10 without spin–orbit coupling or phonons, as the bare bands' conductivity masses, averaged over each edge's carriers at 300 K", "program": "The DFT code and BoltzTraP2 26.3.1", "known_error": "We have no test on magnets or on bands as narrow as its electrons' and holes', whose masses depend strongly on the functional, and whose real carriers often hop as small polarons."}, "notes": ["A carrier's mass is the harmonic mean over directions.", "The distance to the next band is the least at one k-point, among the states within 0.1 eV of the edge.", "A density-of-states mass is that of one band with both spins which would hold as many carriers.", "The moments are held in their order, which a real crystal may have lost at 300 K. Another order, even of nearly the same energy, can halve or double a heavy mass.", "Values are capped at 50 mₑ. A heavier mass is only rough, and the interpolation's noise can make it far too light.", "Coordinates of k are in the reciprocal axes of the conventional cell.", "The remaining notes are on the crystal's structure and ground state.", "Without a U, the gap in r²SCAN+rVV10 of a compound with moments on an open d shell can be several times too narrow.", "r²SCAN+rVV10 can choose the wrong magnetic order, or give one to a crystal that really has none."], "caution": "Some of these results are doubtful; see the notes after them.", "values": {"electron_mass_mₑ": 5.5, "electron_masses_by_direction_mₑ": {"at 19° from [101]": 3.6, "at 17° from [1−1−1]": 5.6, "at 12° from [110]": 11}, "electron_density_of_states_mass_mₑ": 4.0, "effective_density_of_conduction_states_at_300_K_per_cm3": 2e+20, "conduction_bottom_at": "near k = (−0.24, 0.09, 0.12)", "distance_to_the_next_conduction_band_of_its_spin_eV": 0.23, "distance_to_the_conduction_bottom_of_the_other_spin_eV": 0.46, "hole_mass_mₑ": "over 50", "hole_masses_by_direction_mₑ": {"along c": "over 50", "at 11° from [1−10]": "over 50", "at 16° from [110]": "over 50"}, "hole_density_of_states_mass_mₑ": 17, "effective_density_of_valence_states_at_300_K_per_cm3": 1.7e+21, "valence_top_at": "zone-boundary point k = (0, 0, 0.5)", "distance_to_the_next_valence_band_of_its_spin_eV": 1.42, "distance_to_the_valence_top_of_the_other_spin_eV": 1.15}, "structure": {"cell": {"a": 6.852, "b": 6.97, "c": 7.223, "alpha": 90.99, "beta": 103.71, "gamma": 114.4}, "sites": [["Fe", "1a", 0, 0, 0], ["C", "2i", 0.1065, 0.7983, 0.651], ["C", "2i", 0.1811, 0.6512, 0.7272], ["C", "2i", 0.2654, 0.8007, 0.3845], ["C", "2i", 0.3113, 0.5915, 0.6394], ["O", "2i", 0.0015, 0.1223, 0.2788], ["O", "2i", 0.2414, 0.291, 0.9895], ["O", "2i", 0.4011, 0.4692, 0.7033], ["N", "2i", 0.1507, 0.864, 0.4793], ["N", "2i", 0.3488, 0.6699, 0.4702], ["H", "2i", 0.0914, 0.9684, 0.4143], ["H", "2i", 0.1491, 0.5932, 0.8594], ["H", "2i", 0.2988, 0.3416, 0.8771], ["H", "2i", 0.3606, 0.3705, 0.105], ["H", "2i", 0.442, 0.6208, 0.4046], ["S", "2i", 0.3055, 0.8812, 0.1722]], "relaxed_in": "r²SCAN+rVV10", "starting_structure": "a measured one from the Crystallography Open Database"}, "ground_state": {"method": "r²SCAN+rVV10", "program": "dft", "energy_above_hull_meV_per_atom": 129, "magnetic_order": "ferromagnetic", "kind_of_order_is_decided_in_this_method": false}, "notes_on_the_results": {"notes": ["Holes, whose edge lies at the zone-boundary point k = (0, 0, 0.5): 52 mₑ along c, 280 at 11° from [1−10] and 950 at 16° from [110], with a harmonic mean of 120. Their density-of-states mass, that of one band with both spins which would hold as many carriers as all their valleys do, is 16.8 mₑ. At the edge's own wavevector, the next band of its spin lies 1.72 eV lower. Among the states within 0.1 eV of the edge, that vertical distance falls to about 1.42 eV. The other spin's edge lies about 1.15 eV lower.", "HSE06 puts the conduction bottom at Γ, so the electrons' masses may differ from these.", "HSE06 puts the valence top at zone-boundary point k = (0.5, −0.5, 0), so the holes' masses may differ from these.", "The gap of these bands, 1.20 eV, is well under HSE06's, 3.33, but HSE06 can overstate the gaps of such compounds, so either may be the nearer.", "The remaining notes are on the crystal's structure and ground state.", "The magnetic order is undecided, since the lowest states are too close to rank with confidence."]}, "run_times": {"this_property": ["r²SCAN+rVV10 single point with band energies, 5 runs (31 atoms, 144 k-points, spin-polarised): from 29 s (bands at 2 k-points) to 1.8 min (bands at 320 k-points) on 16 vCPUs, summing to 5.6 min.", "BoltzTraP2, band interpolation and Boltzmann transport (31 atoms, 4 bands, 360 irreducible k-points): 3 s on 4 vCPUs (Intel Xeon).", "Together these used 90 vCPU-minutes."]}}